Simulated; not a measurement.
{"formula": "YBiO4", "space_group": "C2/c", "property": "quasiparticle band gap", "method": {"name": "G₀W₀ from r²SCAN, without phonons or spin–orbit coupling, but for the values that name the coupling", "program": "dft", "known_error": "In our tests on nine simple compounds of Tl, Pb or Bi, G₀W₀ from r²SCAN was 0.3 eV too wide on average with spin–orbit coupling."}, "notes": ["For the gap with spin–orbit coupling, each band edge is moved as the coupling moves it in r²SCAN.", "Excitons absorb light below this gap: by some tens of meV in a covalent semiconductor, by up to several tenths of an eV in an oxide, and by 1 to 4 eV where molecular ions or separate groups, such as NO₂⁻ or VO₄³⁻, hold them.", "The DFT code gives the quasiparticle levels, and our own scripts extrapolate them in plane waves and k-points and interpolate them onto a denser mesh of k-points.", "Coordinates of k are in the reciprocal axes of the conventional cell."], "structure": {"cell": {"a": 7.217, "b": 11.112, "c": 5.237, "beta": 131.08}, "sites": [["Y", "4e", 0, 0.1353, 0.25], ["Bi", "4e", 0, 0.6034, 0.25], ["O", "8f", 0.1755, 0.2822, 0.6691], ["O", "8f", 0.2466, 0.4721, 0.2342]], "relaxed_in": "r²SCAN", "starting_structure": "a calculated one from the Open Quantum Materials Database"}, "values": {"band_gap_eV": 2.37, "gap_type": "indirect", "valence_top_at": "zone-boundary point k = (0, 1, 0)", "conduction_bottom_at": "Γ", "least_direct_gap_eV": 2.47, "least_direct_gap_at": "Γ", "numerical_error_eV": 0.06, "quasiparticle_weight_at_valence_top": 0.72, "quasiparticle_weight_at_conduction_bottom": 0.78, "gap_between_the_same_states_in_r²SCAN_eV": 1.23, "gap_between_the_same_states_with_bare_exchange_eV": 9.4, "band_gap_with_spin_orbit_eV": 2.4, "least_direct_gap_with_spin_orbit_eV": 2.5}, "ground_state": {"method": "r²SCAN", "program": "dft", "energy_above_hull_meV_per_atom": 0, "band_gap_eV": 1.23, "band_gap_with_spin_orbit_eV": 1.26, "magnetic_order": "none"}, "notes_on_the_results": {"notes": ["On 96 k-points, with the screening and the empty bands cut off at 100 eV, G₀W₀'s gap is an unconverged 2.24 eV. Extrapolating the mesh, from 48 and 96 points, changes that by 0.00 eV. Extrapolating the basis, by runs with harder PAW files and cutoffs of up to 260 eV on a coarser mesh, and by a remainder that is fitted to higher cutoffs in small cells, changes it by +0.12 eV. The numerical error is about ±0.06 eV, mostly from the basis."]}, "run_times": {"this_property": ["G₀W₀@r²SCAN quasiparticle energies with their ground state, 3 runs (12 atoms): from 18 s (48 k-points, 409 bands, 100 eV screening cutoff) to 49 s (96 k-points, 409 bands, 100 eV screening cutoff) on 16 vCPUs (AMD EPYC), summing to 95 s.", "G₀W₀@r²SCAN quasiparticle energies with their ground state, 3 runs (12 atoms, 6 k-points): from 11 s (409 bands, 100 eV screening cutoff) to 31 s (820 bands, 165 eV screening cutoff) on 4 vCPUs (AMD EPYC), summing to 62 s.", "r²SCAN single point with band energies (12 atoms, 60 k-points, bands at 43 k-points): 10 s on 4 vCPUs (AMD EPYC).", "r²SCAN+SOC single point with band energies (12 atoms, 60 k-points, with a search for the band edges over many further k-points): 16 s on 16 vCPUs (AMD EPYC).", "Together these used 34 vCPU-minutes."]}}